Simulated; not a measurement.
{"formula": "Ba3PoSe2", "space_group": "P-3m1", "property": "orbital make-up of the electronic states", "method": {"name": "r²SCAN+rVV10, with Löwdin's projections of the states", "program": "our DFT code", "known_error": "In our tests on 61 crystals, our DFT code and VASP agreed within 0.05 eV on a centre and 1 point on a share nine times in ten, but another choice of orbitals often changes a share by 10 to 60% of itself, and typically moves a centre by 0.1 eV, or by 0.3 for an early metal's d and 0.7 for a metal's p."}, "notes": ["Our DFT code projects the states on free atoms' orbitals, made orthogonal by Löwdin's method, and our own script averages over energy, so counts and shares are approximate.", "A shell's centre is the mean energy of the middle 80% of its filled states, over all its element's atoms, and its marks are the means around their 10% and 90% points. Its count includes its share of the bonds, so a formally empty shell has one too.", "Energies are from the valence-band top, and states are counted down to −17 eV. A shell may have gaps between its marks, so its centre is a mean and needn't be a level. Weight in a distant band can pull a mark far out, and the centre too.", "The shares of the highest filled and the lowest empty state are means over any states that are degenerate with them. Those within 0.3 eV can differ, since a flatter band nearby can outweigh that state.", "The rest of the states lies in shells that aren't named, such as most elements' outer s, or in no orbital, as between the atoms. Most metals' empty p shells aren't projected on, so their neighbours' counts and shares take in part of that weight.", "The empty d shell of Ba is projected on for the shares, and not for the counts.", "The d shell of Ba is wide enough to take in part of the neighbours' states, so its weight in the filled states can be too high.", "These states are calculated without spin–orbit coupling, which would split Ba 5p, Po 6p and Se 4p.", "The remaining notes are on the crystal's structure and ground state.", "Nearly all the compounds of Po from which the hull is built are copies of like elements' compounds, so a missing competing phase is likelier than usual.", "Without spin–orbit coupling, the gap in r²SCAN+rVV10 of a compound of Pb, Bi or Po can be far wider than the real one, as it is in PbTe and Bi₂Te₃.", "With spin–orbit coupling a gap in r²SCAN+rVV10 is usually too narrow, so it needn't be nearer the real one than the gap without."], "structure": {"cell": {"a": 4.789, "c": 11.789}, "sites": [["Ba", "1a", 0, 0, 0], ["Ba", "2d", "1/3", "2/3", 0.3155], ["Po", "1b", 0, 0, 0.5], ["Se", "2d", "1/3", "2/3", 0.842]], "relaxed_in": "r²SCAN+rVV10", "starting_structure": "a guess, made by putting other elements into another crystal's structure, with its cell estimated from like compounds, by learned potentials and a fit to DFT's volumes"}, "values": {"filled_shells": {"Ba 5p": {"electrons_per_atom": 6.0, "centre_eV": -12.7, "lower_mark_eV": -13.2, "upper_mark_eV": -11.9}, "Po 6p": {"electrons_per_atom": 5.4, "centre_eV": -0.87, "lower_mark_eV": -1.8, "upper_mark_eV": -0.3}, "Se 4p": {"electrons_per_atom": 5.5, "centre_eV": -1.55, "lower_mark_eV": -2.2, "upper_mark_eV": -1.1}}, "shares_within_0.3_eV_of_the_valence_band_top_percent": {"Po 6p": 75, "Ba 5d": 15, "Se 4p": 8, "the rest": 2}, "shares_within_0.3_eV_of_the_conduction_band_bottom_percent": {"Ba 5d": 95, "Se 4p": 1, "Po 6p": 1, "the rest": 2}, "shares_of_the_highest_filled_state_percent": {"Po 6p": 74, "Se 4p": 16, "Ba 5d": 8, "the rest": 2}, "shares_of_the_lowest_empty_state_percent": {"Ba 5d": 98, "the rest": 2}}, "ground_state": {"method": "r²SCAN+rVV10", "program": "our DFT code", "energy_above_hull_meV_per_atom": 18, "magnetic_order": "none"}, "notes_on_the_results": {"notes": ["The highest energy at which Ba 5p holds most of the states is −12.53 eV, and the next band begins 0.80 eV above that."]}, "run_times": {"this_property": ["Our DFT code, r²SCAN+rVV10 single point with density of states, 2 runs (6 atoms, 108 k-points, 980-point k-mesh for the density of states): 15 to 19 s each on 16 vCPUs (Intel Xeon).", "Of these, the runs added for the analysis of the shells (methods run: r²SCAN+rVV10) used 5.1 vCPU-minutes.", "Of these, the runs added for the analysis of the band edges (methods run: r²SCAN+rVV10) used 4.0 vCPU-minutes.", "A calculation may also rest on runs that weren't added for it."]}}